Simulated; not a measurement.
{"molecule": "AlEt", "what": "How ethylaluminium ionises, takes up an electron and breaks into ions, in the gas", "formula": "C2H5Al", "ligands": {"Et": "ethyl"}, "about": "Each species is calculated as one molecule in vacuum, in its lowest form found. Molecules are chosen to fill series, and some have never been made.", "series": ["The ions of MEt, in the gas", "The ions of AlX, in the gas", "The ions of AlHₙEt, in the gas", "The ions of AlMeₙEt, in the gas", "The ions of AlEtₙ, in the gas", "The ions of AlEtClₙ, in the gas", "Ions by the loss of Et from MEt, in the gas", "Ions by the loss of X from AlX, in the gas", "Ions by the loss of Et from AlHₙEt, in the gas", "Ions by the loss of Et from AlMeₙEt, in the gas", "Ions by the loss of Et from AlEtₙ, in the gas", "Ions by the loss of Et from AlEtClₙ, in the gas"], "method": {"program": "PySCF 2.15.1, with density fitting. Our own code converges most of its orbitals, by direct minimisation, moves the atoms, and does some of its sums in a faster order.", "structures": "Relaxed in ωB97X-D3(BJ) and def2-TZVP (def2-SVP on C and H past 12 atoms), with core potentials beyond Kr, and with diffuse s and p functions for an anion. Differences of its forces gave the harmonic vibrations. Hirshfeld's charges and spins rest on spherical, spin-restricted Hartree–Fock atoms in their ground configurations, with fractional fillings.", "search": "A neutral's shapes, conformers and spins were searched with the learned potential OrbMol-v2, and then with DFT. Each ion was relaxed in its likely spins, first in def2-SVP, from the neutral's structure, from forms that the potential proposed and, with up to 8 atoms, from stretched and bent ones. It's the lowest form that any start reached, even if its bonds changed. Other isomers weren't searched for, and may lie lower.", "energies": "Differences of single points on those structures, with all electrons and scalar relativity (X2C), in x2c-TZVPPall with diffuse s, p and d functions (on H, x2c-TZVPall with a diffuse s). Each electronic state is the lowest found in ωB97X-D3(BJ), and the other methods start from it. Open shells are unrestricted, and so is a singlet where that was found to lower it. The main method is ωB97M-V, whose VV10 term is added after convergence, and B2GP-PLYP is a double hybrid. Each species has the spin that is lowest in ωB97M-V, unless all three other functionals put another lower. PBE0, and r²SCAN more so, tend to spread a hole or an extra electron too widely, which makes such ions too stable. An anion counts only if it holds its electron, in ωB97M-V and at its own structure, since the energy of one that doesn't depends on the basis.", "CCSD(T)": "On BHandHLYP's determinant of the same state, in x2c-QZVPPall with diffuse s to f functions (on H, x2c-TZVPPall with diffuse s and p). The empty orbitals are cut to the natural ones with fillings over about 10⁻⁴, and MP2 adds the rest. The valence is correlated, with the outer core of groups 1 to 12 and the filled d shell of groups 13 and 14. It isn't extrapolated to a complete basis.", "shared_terms": "Every method's value includes the same spin–orbit shift, from two-component X2C with Boettger's screening, in a split-valence basis, with 30% exact and 70% non-collinear Slater exchange, whose spin part is scaled where a transition metal's spin would otherwise change. In tests that scaling itself lowered a state by up to 0.14 eV (2% of an ionisation energy), and which states had it isn't recorded. The shift can also miss much of a degenerate level's lowering, which matters most in small radicals of heavy metals. Adiabatic values and thresholds are for 0 K, with the same unscaled zero-point energies. Vertical ones have none. An affinity is positive where the anion lies below the neutral.", "neutrals_whose_search_was_refined_in_PBE0-D3(BJ)_in_dft": ["AlEt", "C2H5"]}, "checks_against_measurements": ["On 58 measured vertical ionisation energies of main-group molecules (all closed-shell, and mostly halides, hydrides and organics), ωB97M-V is off by a mean of 0.14 eV (1.3%), which passes the limit of 3% that was set beforehand, as do its trends. Its mean signed error is -0.7%, and its largest is 0.64 eV. Its differences between related molecules are 8% off, and 123 of the 123 that are clearly not zero have the right sign. The other methods' mean errors are PBE0-D3(BJ) 2.6% on 58, r²SCAN-D4 3.9% on 58, B2GP-PLYP-D3(BJ) 1.5% on 58, CCSD(T) 0.8% on 57.", "On 34 measured adiabatic ionisation energies of main-group molecules (mostly small hydrides, halides and alkyls, and none of Ga, In, Sn or Zn), ωB97M-V is off by a mean of 0.16 eV (1.6%), which passes the limit of 3% that was set beforehand, as do its trends. Its mean signed error is -1.5%, and its largest is 0.49 eV. Its differences between related molecules are 6% off, and 62 of the 63 that are clearly not zero have the right sign. The other methods' mean errors are PBE0-D3(BJ) 2.0% on 52, r²SCAN-D4 2.6% on 52, B2GP-PLYP-D3(BJ) 1.4% on 52, CCSD(T) 0.7% on 52. Cases that ωB97M-V was probably fitted to don't count for it.", "On 16 measured thresholds of dissociative ionisation (of halomethanes, three hydrides and three carbonyls), ωB97M-V is off by a mean of 0.25 eV (2.1%), which passes the limit of 3% that was set beforehand, as do its trends. It had no case like this one, so this counts as unchecked.", "Vertical affinities and the other thresholds have no check of their own."], "check_of_the_search": "120 of these molecules, of up to 25 atoms, were drawn at random and calculated again from other starts, with twice the search. Of 63 main-group ones, 59 kept their ionisation energies and adiabatic affinity within 0.05 eV (about 0.5% of an ionisation energy), and in 1 a value changed by over 0.2 eV or only one search found the ion. Of 57 with a transition metal, 54 kept their ionisation energies and adiabatic affinity within 0.05 eV (about 0.5% of an ionisation energy), and in none a value changed by over 0.2 eV or only one search found the ion.", "check_in_a_second_code": "Psi4 1.11 repeated ωB97M-V's single points for 56 small molecules drawn at random, from its own first guess and with no search for the electronic state. Of 99 adiabatic ionisation energies and affinities, 88 agree within 0.02 eV (about 0.2% of an ionisation energy, or 1% of an affinity), and 9 differ by over 0.1 eV. In 8 of those Psi4's total energies are the higher, as they would be if it stopped in a higher state. The median difference is 0.3 meV. ", "ionisation": {"vertical_ionisation_energy": {"eV": {"ωB97M-V": 7.53, "PBE0-D3(BJ)": 7.43, "r²SCAN-D4": 7.35, "B2GP-PLYP-D3(BJ)": 7.48, "CCSD(T)": 7.66}, "agreement": "They agree on its sign, and span 0.31 eV (4% of ωB97M-V's).", "of_which_eV": {"spin–orbit": 0.0}}, "adiabatic_ionisation_energy": {"eV": {"ωB97M-V": 7.42, "PBE0-D3(BJ)": 7.33, "r²SCAN-D4": 7.26, "B2GP-PLYP-D3(BJ)": 7.39, "CCSD(T)": 7.57}, "agreement": "They agree on its sign, and span 0.31 eV (4% of ωB97M-V's).", "of_which_eV": {"zero-point": 0.01, "spin–orbit": 0.0}}, "the_ion's_relaxation_from_the_neutral's_structure_in_ωB97M-V_eV": -0.12, "the_orbital_that_is_emptied_in_ωB97M-V": {"percent_on": {"Al 3s": 33, "C 2p": 29, "Al 3p": 25, "H 1s": 4, "beyond the free atoms' filled and partly filled shells": 5}, "rms_radius_Å": 1.9, "without_that_electron_it_is_a": "doublet"}}, "attachment": {"notes": ["At the neutral's structure, AlEt⁻ isn't bound in these calculations, so no vertical affinity is given.", "The lowest form found of AlEt⁻ doesn't hold its electron in ωB97M-V."]}, "breaking": {"a_threshold_is": "The least energy that an electron has to bring, for two parts at rest in their lowest forms. An ion can appear later than that, since no barrier or rate of breaking is calculated, and attachment happens only at the molecule's resonances, which aren't calculated either. A negative threshold means that the step gives out energy. To break a bond into neutrals or an ion pair, an electron usually has to excite the molecule first, which can take several eV more than the energy given. Only the breaks that are listed were calculated, and another, such as one within a ligand or the loss of H2 or HX, may need less.", "breaks": [{"parts": [{"species": "Al", "name": "aluminium atom", "spins": {"Al": "doublet", "Al⁺": "singlet", "Al⁻": "triplet"}, "in_ωB97M-V_eV": {"adiabatic ionisation energy": 5.66, "adiabatic electron affinity": 0.32}}, {"species": "C2H5", "name": "ethyl radical", "spins": {"C2H5": "doublet", "C2H5⁺": "singlet", "C2H5⁻": "singlet"}, "in_ωB97M-V_eV": {"adiabatic ionisation energy": 7.99, "adiabatic electron affinity": -0.24}}], "thresholds": [{"bond dissociation energy at 0 K": "AlEt → Al + C2H5", "eV": {"ωB97M-V": 2.82, "PBE0-D3(BJ)": 2.63, "r²SCAN-D4": 2.48, "B2GP-PLYP-D3(BJ)": 2.7, "CCSD(T)": 2.77}, "agreement": "They agree on its sign, and span 0.34 eV (12% of ωB97M-V's).", "of_which_eV": {"zero-point": -0.1, "spin–orbit": -0.01}}, {"dissociative ionisation": "e⁻ + AlEt → Al⁺ + C2H5 + 2 e⁻", "eV": {"ωB97M-V": 8.48, "PBE0-D3(BJ)": 8.72, "r²SCAN-D4": 8.65, "B2GP-PLYP-D3(BJ)": 8.58, "CCSD(T)": 8.74}, "agreement": "They agree on its sign, and span 0.26 eV (3% of ωB97M-V's).", "of_which_eV": {"zero-point": -0.1, "spin–orbit": 0.0}, "dissociation_energy_of_AlEt⁺_into_these_in_ωB97M-V_eV": 1.05}, {"dissociative ionisation": "e⁻ + AlEt → Al + C2H5⁺ + 2 e⁻", "eV": {"ωB97M-V": 10.81, "PBE0-D3(BJ)": 10.8, "r²SCAN-D4": 10.77, "B2GP-PLYP-D3(BJ)": 10.79, "CCSD(T)": 10.86}, "agreement": "They agree on its sign, and span 0.09 eV (1% of ωB97M-V's).", "of_which_eV": {"zero-point": -0.06, "spin–orbit": -0.01}, "dissociation_energy_of_AlEt⁺_into_these_in_ωB97M-V_eV": 3.39}, {"dissociative attachment": "e⁻ + AlEt → Al⁻ + C2H5", "eV": {"ωB97M-V": 2.5, "PBE0-D3(BJ)": 2.13, "r²SCAN-D4": 1.9, "B2GP-PLYP-D3(BJ)": 2.4, "CCSD(T)": 2.34}, "agreement": "They agree on its sign, and span 0.60 eV (24% of ωB97M-V's).", "of_which_eV": {"zero-point": -0.1, "spin–orbit": 0.0}}, {"dissociative attachment": "e⁻ + AlEt → Al + C2H5⁻", "eV": {"ωB97M-V": 3.06, "PBE0-D3(BJ)": 3.02, "r²SCAN-D4": 2.92, "B2GP-PLYP-D3(BJ)": 3.04, "CCSD(T)": 2.99}, "agreement": "They agree on its sign, and span 0.14 eV (5% of ωB97M-V's).", "of_which_eV": {"zero-point": -0.14, "spin–orbit": -0.01}}, {"ion pair": "e⁻ + AlEt → Al⁺ + C2H5⁻ + e⁻", "eV": {"ωB97M-V": 8.72, "PBE0-D3(BJ)": 9.11, "r²SCAN-D4": 9.08, "B2GP-PLYP-D3(BJ)": 8.92, "CCSD(T)": 8.96}, "agreement": "They agree on its sign, and span 0.39 eV (4% of ωB97M-V's).", "of_which_eV": {"zero-point": -0.14, "spin–orbit": 0.0}}]}], "notes": ["In ωB97M-V the lowest dissociative ionisation here is e⁻ + AlEt → Al⁺ + C2H5 + 2 e⁻, at 8.48 eV. It's the lowest in the other methods too.", "In ωB97M-V the lowest dissociative attachment here is e⁻ + AlEt → Al⁻ + C2H5, at 2.50 eV. It's the lowest in the other methods too."]}, "structures": [{"species": "AlEt", "spin": "singlet", "in_ωB97X-D3(BJ)": {"parts": [{"part": "Al", "count": 1, "Hirshfeld_charge_e": 0.24}, {"part": "Et", "count": 1, "distances_Å": {"Al–C": 1.991}, "Hirshfeld_charge_e": -0.24}], "zero_point_energy_eV": 1.722, "harmonic_wavenumbers_cm⁻¹": "133 140 479 567 890 924 1001 1211 1250 1419 1442 1501 1519 3017 3035 3057 3095 3102", "atoms_Å": "Al 0.000 0.000 0.000; C -1.818 2.266 -0.080; C -0.423 1.891 0.458; H -1.874 2.154 -1.168; H -2.599 1.625 0.344; H -2.095 3.299 0.149; H -0.386 2.039 1.546; H 0.337 2.566 0.039"}}, {"species": "AlEt⁺", "spin": "doublet", "⟨S²⟩_in_ωB97M-V": 0.76, "starts_relaxed": {"by the learned potential": 10, "by DFT": 3}, "in_ωB97X-D3(BJ)": {"parts": [{"part": "Al", "count": 1, "Hirshfeld_charge_e": 0.81, "Hirshfeld_spin": 0.57}, {"part": "Et", "count": 1, "distances_Å": {"Al–C": 2.033}, "Hirshfeld_charge_e": 0.19, "Hirshfeld_spin": 0.43}], "zero_point_energy_eV": 1.733, "harmonic_wavenumbers_cm⁻¹": "175 195 425 594 887 926 1003 1116 1230 1417 1438 1487 1495 3061 3070 3132 3137 3160", "atoms_Å": "Al 0.000 0.000 0.000; C -1.815 2.282 -0.088; C -0.432 1.937 0.442; H -1.883 2.195 -1.174; H -2.603 1.680 0.368; H -2.020 3.328 0.165; H -0.334 1.965 1.533; H 0.393 2.484 -0.027"}}], "run_times": ["ωB97X-D3(BJ) relaxations of a neutral species, with its vibrations, and its single points in four functionals and with spin–orbit coupling, and its ions at that structure, its Hartree–Fock orbitals and its dipole in small fields, in PySCF, 3 runs (1 to 8 atoms): 32 to 234 s each on 4 vCPUs (AMD EPYC).", "CCSD(T) in a quadruple-zeta basis, in PySCF, 8 runs (1 to 8 atoms): 8 to 87 s each on 4 vCPUs (AMD EPYC).", "search over the ions' shapes, conformers and spins, with the learned potential OrbMol-v2, 2 runs (7 to 8 atoms): 13 to 40 s each on 4 vCPUs (AMD EPYC).", "ωB97X-D3(BJ) relaxations of a cation, with its vibrations, and its single points in four functionals and with spin–orbit coupling, in PySCF, 3 runs (1 to 8 atoms): 9 to 197 s each on 4 vCPUs (AMD EPYC).", "ωB97X-D3(BJ) relaxations of an anion, in PySCF (8 atoms): 261 s on 4 vCPUs (AMD EPYC).", "ωB97X-D3(BJ) relaxations of an anion, with its vibrations, and its single points in four functionals and with spin–orbit coupling, in PySCF, 2 runs (1 to 7 atoms): 21 to 101 s each on 4 vCPUs (AMD EPYC, Intel Xeon)."]}